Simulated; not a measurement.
{"formula": "ZnAl2Se3S", "space_group": "P1", "property": "Seebeck coefficient against doping and temperature", "of": {"carriers": "electrons"}, "method": {"name": "Boltzmann equation at a constant relaxation time, on HSE06's bands with spin–orbit coupling, as our own script fitted them to its levels and r²SCAN's", "program": "The DFT code and BoltzTraP2 26.3.1", "known_error": "In our only tests with gaps over 1 eV in r²SCAN, on three oxides and TiCoSb, whose gaps reach 2.2 eV, it fell short of all 14 measured coefficients, typically by a third."}, "notes": ["BoltzTraP2 interpolated the bands from 675 k-points that symmetry leaves distinct, and misses further points near the edges by about 1 meV.", "Each mass is that of one parabolic band with as many electrons and the same conductivity or Seebeck coefficient.", "The values without an axis are for grains of all orientations side by side. In so low a symmetry the axes are the conductivity's principal ones, which are found anew at each doping and temperature.", "While one sign of carrier conducts, the coefficient depends on how the relaxation time changes with energy, and not on its length. The second set of values has scattering in proportion to the density of states, which in doped crystals missed measurements by more, nearly always falling short, and sometimes had the wrong sign.", "Doping only moves the Fermi level in the static crystal's bands, which is crude at 10²¹ per cm³. Phonon drag and polarons are left out, and whether the crystal can be so doped or so heated isn't calculated.", "The remaining notes are on the crystal's structure and ground state.", "The gap in r²SCAN is typically 20 to 30% too narrow, by our tests."], "caution": "Some of these results are doubtful; see the notes after them.", "values": {"net_doping_per_cm3": [1e+18, 1e+19, 1e+20, 1e+21], "seebeck_coefficient_microvolt_per_K": {"300 K": [-313, -137, -46, null], "600 K": [-412, -224, -106, null], "900 K": [-495, -304, -167, null]}, "seebeck_coefficient_with_scattering_by_density_of_states_microvolt_per_K": {"300 K": [-260, -94, -4, null], "600 K": [-348, -161, -20, null], "900 K": [-403, -210, -49, null]}, "seebeck_coefficient_by_axis_microvolt_per_K": {"best conducting": {"300 K": [-316, -140, -45, null], "600 K": [-415, -227, -99, null], "900 K": [-492, -300, -156, null]}, "second": {"300 K": [-312, -135, -44, null], "600 K": [-408, -220, -102, null], "900 K": [-490, -299, -165, null]}, "third": {"300 K": [-311, -134, -50, null], "600 K": [-412, -225, -123, null], "900 K": [-507, -318, -189, null]}}, "conductivity_over_relaxation_time_1e18_per_ohm_m_s": {"300 K": [0.11, 1.1, 8.6, null], "600 K": [0.1, 1.0, 8.4, null], "900 K": [0.093, 0.91, 8.0, null]}, "conductivity_over_relaxation_time_by_axis_1e18_per_ohm_m_s": {"best conducting": {"300 K": [0.14, 1.4, 12, null], "600 K": [0.13, 1.3, 11, null], "900 K": [0.12, 1.2, 10, null]}, "second": {"300 K": [0.12, 1.1, 8.5, null], "600 K": [0.11, 1.0, 8.2, null], "900 K": [0.094, 0.92, 7.8, null]}, "third": {"300 K": [0.077, 0.72, 5.6, null], "600 K": [0.069, 0.67, 5.8, null], "900 K": [0.064, 0.63, 5.9, null]}}, "fermi_level_above_the_conduction_band_bottom_eV": {"300 K": [-0.03, 0.06, 0.27, null], "600 K": [-0.11, 0.02, 0.24, null], "900 K": [-0.23, -0.04, 0.2, null]}, "conductivity_mass_in_electron_masses": {"300 K": [0.25, 0.26, 0.33, null], "600 K": [0.27, 0.28, 0.34, null], "900 K": [0.3, 0.31, 0.35, null]}, "seebeck_mass_in_electron_masses": {"300 K": [0.24, 0.25, 0.33, null], "600 K": [0.27, 0.27, 0.41, null], "900 K": [0.34, 0.35, 0.52, null]}, "highest_power_factor_over_relaxation_time_1e10_W_per_m_K2_s": {"300 K": 7.7, "600 K": 28, "900 K": 55}, "doping_at_that_power_factor_per_cm3": {"300 K": 6e+20, "600 K": 6e+20, "900 K": 7e+20}, "seebeck_coefficient_at_that_power_factor_microvolt_per_K": {"300 K": -45, "600 K": -82, "900 K": -110}, "with_a_coefficient_of_at_least_100_microvolt_per_K": {"highest_power_factor_over_relaxation_time_1e10_W_per_m_K2_s": {"300 K": 2.0, "600 K": 16}, "doping_at_that_power_factor_per_cm3": {"300 K": 1e+19, "600 K": 2e+20}, "seebeck_coefficient_at_that_power_factor_microvolt_per_K": {"300 K": -130, "600 K": -100}}, "gap_of_these_bands_eV": 3.37}, "structure": {"cell": {"a": 5.504, "b": 5.517, "c": 6.625, "alpha": 114.62, "beta": 113.78, "gamma": 90.62}, "sites": [["Zn", "1a", 0, 0, 0], ["Al", "1a", 0.5109, 0.5101, 0.9999], ["Al", "1a", 0.7537, 0.2659, 0.5098], ["Se", "1a", 0.1349, 0.1237, 0.7368], ["Se", "1a", 0.3843, 0.8765, 0.2668], ["Se", "1a", 0.8911, 0.4033, 0.2669], ["S", "1a", 0.63, 0.6201, 0.7523]], "relaxed_in": "r²SCAN", "starting_structure": "a calculated one from the Open Quantum Materials Database"}, "ground_state": {"method": "r²SCAN", "program": "dft", "energy_above_hull_meV_per_atom": 6, "magnetic_order": "none"}, "notes_on_the_results": {"notes": ["The bands are r²SCAN's, corrected by a fit to HSE06's own levels at 60 k-points. Near the edges the fit misses a point that is left out of it by about 3 meV, on average.", "The bands have a gap of 3.37 eV, against a gap of 2.93 eV in r²SCAN with spin–orbit coupling.", "Within 0.3 eV of their bottom, the conduction bands have minima at Γ (one valley).", "A null Seebeck coefficient at one doping is where the Fermi level would lie over 0.5 eV beyond the gap, which wasn't calculated.", "The highest power factor is sought among the dopings of 10¹⁷ to 10²¹ per cm³ that give the coefficient the carriers' own sign, and leave the Fermi level within 0.5 eV of the gap. At 300, 600 and 900 K it is still rising at one of those limits. At 300 and 600 K its coefficient is under 100 μV/K in size, so the carriers' own conduction of heat would leave a poor thermoelectric."]}, "run_times": {"this_property": ["r²SCAN+SOC single point with band energies, 8 runs (7 atoms, 4×4×4 k-mesh): from 9 s (bands at 8 k-points) to 31 s (bands at 118 k-points) on 16 vCPUs (AMD EPYC), summing to 2.8 min.", "Gaussian-process model of a hybrid's correction to the bands, 3 runs: 4 to 5 s each on 4 vCPUs (AMD EPYC), summing to 13 s.", "HSE06+SOC single point with band energies, 2 runs (7 atoms, 36 k-points, light settings): 74 s (bands at 18 k-points) and 2.1 min (bands at 23 k-points) on 16 vCPUs (AMD EPYC).", "BoltzTraP2, band interpolation and Boltzmann transport (7 atoms, 14 bands, 675 irreducible k-points): 18 s on 4 vCPUs (AMD EPYC).", "BoltzTraP2, band interpolation and search for valleys (7 atoms, 14 bands, 675 irreducible k-points): 13 s on 4 vCPUs (AMD EPYC).", "Together these used 1.7 vCPU-hours."]}}